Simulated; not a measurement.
{"formula": "Pb2O3", "space_group": "P2_1/c", "property": "relaxed structure and ground state", "method": {"name": "RPBE", "program": "dft", "in_general": "The crystal is relaxed with density functional theory in a plane-wave PAW code, using RPBE, a GGA functional, with spin. DFT starts from a learned potential's guess (PET-MAD or PET-OMat) where that lies near the starting structure, and from the starting structure too where the guess goes far. A few collinear magnetic orders are tried wherever a moment survives, and the relaxation keeps the starting symmetry unless such an order lowers it. All this is at 0 K, for perfectly ordered crystals, without zero-point energy, spin–orbit coupling, a Hubbard U or long-range dispersion forces.", "caveats": ["Spin–orbit coupling, which is left out, may narrow or close this gap. In our tests on 186 insulators with lead, pooled over methods from PBE and r²SCAN to hybrids and G₀W₀, it took 0.3 eV off the gap in the median, and up to 1.4."]}, "values": {"volume_Å3_per_atom": 17.09, "density_g_per_cm3": 8.99, "formation_energy_eV_per_atom": -0.814, "band_gap_eV": 1.0, "least_direct_gap_eV": 1.14, "magnetic_order": "none"}, "structure": {"cell": {"a": 7.802, "b": 5.83, "c": 8.123, "beta": 112.32}, "sites": [["Pb", "4e", 0.0861, 0.2462, 0.113], ["Pb", "4e", 0.3801, 0.7481, 0.8384], ["O", "4e", 0.0624, 0.0679, 0.3572], ["O", "4e", 0.1888, 0.5905, 0.5506], ["O", "4e", 0.3648, 0.1299, 0.7538]], "relaxed_in": "RPBE", "starting_structure": "a calculated one from the Materials Project", "before_relaxation": {"space_group": "P2_1/c", "cell": {"a": 7.601, "b": 5.681, "c": 7.851, "beta": 112.93}, "sites": [["Pb", "4e", 0.0886, 0.2456, 0.1171], ["Pb", "4e", 0.3877, 0.7417, 0.8539], ["O", "4e", 0.0663, 0.0675, 0.3596], ["O", "4e", 0.1906, 0.5912, 0.5504], ["O", "4e", 0.3687, 0.1269, 0.7651]]}}, "notes_on_the_results": {"notes": ["Relaxed Pb₂O₃: space group P2_1/c, 20 atoms in the primitive cell, 17.09 Å³ per atom, 8.99 g/cm³", "Neighbours: Pb1 has 6 O at 2.16 to 2.31 Å [PbO₆ octahedron, angles 81 to 97°]. Pb2 has 4 O (3 at 2.32 to 2.48 and 1 at 2.84 Å) [PbO₄, with angles of 83, 98, 116 and 161°; 2 more O at 3.14 to 3.23 Å]. O1 has 3 Pb (1 at 2.26, 1 at 2.29 and 1 at 2.31 Å). O2 has 4 Pb (3 at 2.24 to 2.43 and 1 at 2.84 Å). O3 has 3 Pb (1 at 2.16, 1 at 2.32 and 1 at 2.48 Å). The shortest Pb–Pb distance is 3.40 Å.", "Formation energy: −0.814 eV per atom, from fcc Pb (space group Fm-3m) and O₂ molecules.", "Magnetism: no moments survive from a start with parallel spins.", "Band gap (RPBE): 1.00 eV, indirect, from a point near k = (0, 0.17, 0) to the zone-boundary point k = (0.5, 0, 0). The least direct gap is 1.14 eV, at a point near k = (0.27, 0.08, −0.21). Spin–orbit coupling, which is left out, may narrow or close this gap. In our tests on 186 insulators with lead, pooled over methods from PBE and r²SCAN to hybrids and G₀W₀, it took 0.3 eV off the gap in the median, and up to 1.4. Here k is in the reciprocal axes of the conventional cell."]}, "run_times": {"this_calculation": ["RPBE single point, 2 runs (20 atoms): 17 s (36 k-points, spin-polarised) and 28 s (120 k-points) on 4 vCPUs (AMD EPYC).", "RPBE relaxation (20 atoms, 36 k-points, 8 steps): 7 s on 16 vCPUs (AMD EPYC).", "RPBE single point with band energies (20 atoms, 36 k-points, bands at 77 k-points): 7 s on 16 vCPUs (AMD EPYC).", "RPBE single point with band energies, 2 runs (20 atoms, 36 k-points): 21 s (bands at 23 k-points) and 24 s (bands at 35 k-points) on 4 vCPUs (AMD EPYC).", "Together these used 9.7 vCPU-minutes."]}}